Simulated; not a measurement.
{"series": "Knocking atoms off a rearranged form of amorphous SiO₂ with free OH, then modified (added HF: 8 in the cell, or 5.5 per nm²), along the normal", "what_changes": "the kicked atoms", "about": "These values are gathered from the members' own records, and the series may have further members that aren't given here. A pair of members is compared in the methods that have both. The methods disagree on it if two put it in opposite orders, each by more than any stated margin, and it's otherwise too close to tell if one is within that margin. Signs are counted likewise. A percentage is null where the mean size is within the margin. Agreement between methods doesn't show that they're right.", "quantities": [{"quantity": "the least kick that takes it off, in eV", "methods_and_checks": ["Molecular dynamics in r²SCAN in VASP, on few k-points, with each threshold found to within 3%. Where surfaces are compared, each has one site, chosen for its few bonds to the host, and beside a foreign atom if any is. It needn't be the easiest site. A group's atoms all get the same velocity, and the threshold for a recoil of just one of them could be quite different. A sample was searched again in other functionals. Three thresholds in r²SCAN were checked against electron-beam damage. A threshold's largest part is the energy to free an atom, which was checked by 24 elements' cohesive energies, without zero-point or spin–orbit terms. In r²SCAN those are a mean of 0.36 eV (6%) off, and the differences between elements 0.51 eV (25%), of which 94% have the right sign. The three thresholds meet the marks that were set beforehand, and those differences miss theirs, of 20%. Neither check has a surface of this sort, so it's unchecked."], "members": [{"member": "H from atom 110, with 1 bond to F", "r²SCAN": 6.05}, {"member": "HF from atom 101, with 0 bonds to the rest", "note": "Its own record lists doubts.", "r²SCAN": 1.09}, {"member": "OSiF₂(OH) from atom 83, with 1 bond to Si", "note": "Its own record lists doubts.", "r²SCAN": 14.0}, {"member": "Si from atom 82, with 4 bonds to F and O", "note": "SiF leaves. It probably has to squeeze past another atom. Its own record lists doubts.", "r²SCAN": 27.8}, {"member": "SiF₂ from atom 82, with 2 bonds to O", "note": "SiF₂O leaves.", "r²SCAN": 19.4}, {"member": "SiF₂(OH) from atom 76, with 1 bond to O", "note": "After a weaker kick it comes back while moving fast sideways, and might then bounce off. Its own record lists doubts.", "r²SCAN": 13.6}]}, {"quantity": "the frozen removal energy, in eV", "methods_and_checks": ["In VASP, on few k-points. The energy to take the kicked atoms far away with every atom frozen, theirs and the slab's, as single points on the r²SCAN structure. The slab and the free atoms are each neutral, and each the lowest that a few starting spins led to. The other methods start from r²SCAN's electronic states, and only rVV10 has long-range dispersion. Nothing relaxes, so it's more than a desorption energy. It can't be measured."], "members": [{"member": "H from atom 110, with 1 bond to F", "r²SCAN": 6.04, "r²SCAN+rVV10": 6.06, "PBEsol": 6.22, "RPBE": 5.64, "HSE06": 6.15}, {"member": "HF from atom 101, with 0 bonds to the rest", "note": "Its own record lists doubts.", "r²SCAN": 0.75, "r²SCAN+rVV10": 0.87, "PBEsol": 0.69, "RPBE": 0.21, "HSE06": 0.56}, {"member": "OSiF₂(OH) from atom 83, with 1 bond to Si", "note": "Its own record lists doubts.", "r²SCAN": 7.58, "r²SCAN+rVV10": 7.84, "PBEsol": 7.78, "RPBE": 6.67, "HSE06": 7.45}, {"member": "Si from atom 82, with 4 bonds to F and O", "note": "Its own record lists doubts.", "r²SCAN": 22.88, "r²SCAN+rVV10": 23.0, "PBEsol": 22.92, "RPBE": 21.02, "HSE06": 22.72}, {"member": "SiF₂ from atom 82, with 2 bonds to O", "r²SCAN": 10.53, "r²SCAN+rVV10": 10.74, "PBEsol": 10.53, "RPBE": 9.28, "HSE06": 10.28}, {"member": "SiF₂(OH) from atom 76, with 1 bond to O", "note": "Its own record lists doubts.", "r²SCAN": 7.5, "r²SCAN+rVV10": 7.73, "PBEsol": 7.62, "RPBE": 6.52, "HSE06": 7.37}], "agreement": {"margin": 0.1, "all methods": {"on_each_member's_sign": {"agree": 6, "disagree": 0}, "on_each_pair's_order": {"agree": 14, "disagree": 0, "too_close_to_tell": 1}}, "r²SCAN+rVV10 against r²SCAN": {"on_each_member's_sign": {"agree": 6, "disagree": 0}, "on_each_pair's_order": {"agree": 14, "disagree": 0, "too_close_to_tell": 1}, "mean_difference": 0.16, "mean_absolute_difference_as_percent_of_the_mean_size": 1.7, "mean_absolute_difference_in_changes_between_members_as_percent_of_their_mean_size": 1.3}, "PBEsol against r²SCAN": {"on_each_member's_sign": {"agree": 6, "disagree": 0}, "on_each_pair's_order": {"agree": 14, "disagree": 0, "too_close_to_tell": 1}, "mean_difference": 0.08, "mean_absolute_difference_as_percent_of_the_mean_size": 1.1, "mean_absolute_difference_in_changes_between_members_as_percent_of_their_mean_size": 1.5}, "RPBE against r²SCAN": {"on_each_member's_sign": {"agree": 6, "disagree": 0}, "on_each_pair's_order": {"agree": 14, "disagree": 0, "too_close_to_tell": 1}, "mean_difference": -0.99, "mean_absolute_difference_as_percent_of_the_mean_size": 10.7, "mean_absolute_difference_in_changes_between_members_as_percent_of_their_mean_size": 7.6}, "HSE06 against r²SCAN": {"on_each_member's_sign": {"agree": 6, "disagree": 0}, "on_each_pair's_order": {"agree": 14, "disagree": 0, "too_close_to_tell": 1}, "mean_difference": -0.125, "mean_absolute_difference_as_percent_of_the_mean_size": 1.8, "mean_absolute_difference_in_changes_between_members_as_percent_of_their_mean_size": 1.6}}}]}